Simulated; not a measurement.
{"formula": "Ag2FeSnSe4", "space_group": "Pmn2_1", "property": "magnetic ground state among collinear orders", "method": {"name": "r²SCAN+rVV10", "program": "dft", "known_error": "On insulators without a U in our tests, it told rightly whether a magnet has a net moment or is an antiferromagnet in 124 of 135, missed measured ordered moments by 0.4 μB on average, and gave an order to 9 of 22 that really have none. Its competing phases and elements may have used one too. Put on one zero, their energies agreed within 0.13 meV per atom in nine of ten, but about one magnetic run in fifty ended in another state."}, "notes": ["The moments are spins alone, and a site's is that within a sphere whose radius is about 0.4 of its atom's shortest bond.", "A label such as Se2 counts that element's sites, in the structure's order.", "The values with spin–orbit coupling rest on a further run, with no atom moved and the spins started along c. All the others leave it out."], "caution": "Some of these results are doubtful; see the notes after them.", "structure": {"cell": {"a": 8.157, "b": 7.322, "c": 6.925}, "sites": [["Ag", "4b", 0.2475, 0.1789, 0], ["Fe", "2a", 0, 0.3353, 0.4763], ["Sn", "2a", 0, 0.6601, 0.9833], ["Se", "2a", 0, 0.3426, 0.8276], ["Se", "2a", 0, 0.6421, 0.3548], ["Se", "4b", 0.2411, 0.1638, 0.3758]], "relaxed_in": "r²SCAN+rVV10", "starting_structure": "a calculated one from the Materials Cloud three-dimensional crystals database, as copied in the data set Massive Atomic Diversity"}, "values": {"magnetic_order": "antiferromagnetic", "kind_of_order_is_decided_in_this_method": true, "net_moment_μB_per_formula_unit": 0.0, "site_moments_μB": {"Fe": [3.31, -3.31], "Se2": [0.05, -0.05], "Se3": [0.03, -0.03]}, "with_spin_orbit": {"sizes_of_spin_moments_μB": {"Fe": 3.31}}, "without_it_on_the_same_k_points": {"sizes_of_spin_moments_μB": {"Fe": 3.31}}, "list_of_orders": [{"order": "the ground state's order (spins opposed in none of the Fe–Fe pairs at 5.87 Å and all at 7.26 Å)", "energy_meV_per_magnetic_atom": -12.9}, {"order": "spins opposed in half of the Fe–Fe pairs at 5.87 Å, half at 7.26 Å and all at 7.32 Å", "energy_meV_per_magnetic_atom": -12.5}, {"order": "spins opposed in half of the Fe–Fe pairs at 5.87 Å, half at 7.26 Å and none at 7.32 Å", "energy_meV_per_magnetic_atom": -8.7}, {"order": "spins opposed in all of the Fe–Fe pairs at 5.87 Å and none at 7.26 Å", "energy_meV_per_magnetic_atom": -5.2}, {"order": "parallel spins", "energy_meV_per_magnetic_atom": 0}]}, "ground_state": {"method": "r²SCAN+rVV10", "program": "dft", "energy_above_hull_meV_per_atom": 46}, "notes_on_the_results": {"notes": ["By their coarse meshes of k-points, the list's energies can be several meV off.", "Spins are parallel out to 6.92 Å, and opposed in all of the Fe–Fe pairs at 7.26 Å and in all at 7.32 Å. The spins form (010) layers 2.4 to 4.9 Å apart, two up and two down.", "This is the lowest state found from nine collinear starts. The list's distances and energies, per Fe, are from rougher runs with fewer k-points, on the structure relaxed from parallel spins. With the full k-points, and relaxed only where that promised a gain, this state lies 11.8 meV per Fe below parallel spins. Relaxing this order promised next to no gain, so its structure is the one to which the parallel start relaxed. The list leaves out further states, from −6.7 up.", "Calculated moments can open a gap as narrow as this crystal's in one that is really a metal, as r²SCAN's do in TaSe₂, though a real gap may also be wider."]}}